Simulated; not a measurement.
{"formula": "CaFeO3", "space_group": "Imma", "property": "plasma frequency and Fermi velocity", "method": {"name": "r²SCAN+U (U = 2.5 eV on Fe)", "program": "The DFT code and BoltzTraP2 26.3.1", "known_error": "In our tests on 28 metals, its plasma frequencies missed the measured ones by 13% in the median and were mostly too high, most of all in the magnets Fe and FeSn, at 1.7 and 2.6 times the measured."}, "notes": ["BoltzTraP2 interpolated the bands from 13824 irreducible k-points. The sums over the Fermi surface are at 300 K, without spin–orbit coupling. The plasma frequency is Drude's, unscreened. All electrons are taken to have one mean free path λ, which isn't calculated. Correlations that make electrons heavier are left out.", "These figures depend on the U, and this method can leave a real Mott insulator metallic.", "These are the figures of the magnetic order that is given, and can change much with that order.", "The remaining notes are on the crystal's structure and ground state.", "r²SCAN+U can choose the wrong magnetic order, or give one to a crystal that really has none."], "caution": "The crystal's structure or ground state is in some doubt; see the notes after the results.", "values": {"plasma_frequency_eV": 2.9, "rms_fermi_velocity_1e5_m_per_s": 5.6, "resistivity_times_mean_free_path_1e-16_ohm_m2": 34.9, "lowest_plasma_frequency_eV": 2.74, "highest_plasma_frequency_eV": 3.01, "resistivity_times_mean_free_path_along_best_axis_1e-16_ohm_m2": 33.0, "resistivity_times_mean_free_path_along_worst_axis_1e-16_ohm_m2": 39.2, "spin_polarisation_of_current_percent": 100}, "structure": {"cell": {"a": 5.317, "b": 7.501, "c": 5.377}, "sites": [["Ca", "4e", 0, 0.25, 0.4916], ["Fe", "4a", 0, 0, 0], ["O", "4e", 0, 0.25, 0.9247], ["O", "8g", 0.25, 0.041, 0.25]], "relaxed_in": "r²SCAN+U (U = 2.5 eV on Fe)", "starting_structure": "a calculated one from the Alexandria database"}, "ground_state": {"method": "r²SCAN+U", "program": "dft", "energy_above_hull_meV_per_atom": 9, "magnetic_order": "ferromagnetic"}, "notes_on_the_results": {"notes": ["The plasma frequency is 3.01 eV along a, 2.96 along c and 2.74 along b, with a root mean square of 2.90.", "The resistivity times λ is 33.0 × 10⁻¹⁶ Ω m² along a, 33.0 along c and 39.2 along b, with a harmonic mean of 34.9.", "The mean plasma frequency is 2.90 eV for the majority spin and 0.00 eV for the minority spin, which add in squares. In these sums the two spins have 0.11 and 0.00 states per eV and atom. With one relaxation time, the current's spin polarisation is 100%, in favour of the majority spin.", "The remaining notes are on the crystal's structure and ground state.", "The crystal lies 9 meV per atom above another structure of this formula, one from the Materials Project in space group Pnma.", "The crystal comes out as a metal with its U, which suits insulators: a U favours moments, and an order of charges or orbitals that would open a gap can be missed."]}, "run_times": {"this_property": ["r²SCAN+U single point with band energies, 36 runs (10 atoms, 800 k-points, spin-polarised): from 15 s (bands at 125 k-points) to 65 s (bands at 813 k-points) on 16 vCPUs, summing to 23 min.", "BoltzTraP2, band interpolation and Boltzmann transport, 4 runs (10 atoms, 5 bands): from 4 s (308 irreducible k-points) to 33 s (2,197 irreducible k-points) on 4 vCPUs (AMD EPYC), summing to 49 s.", "BoltzTraP2, band interpolation and Boltzmann transport, 2 runs (10 atoms, 5 bands): 3.3 min (6,346 irreducible k-points) and 12 min (13,824 irreducible k-points) on 32 vCPUs.", "Together these used 14 vCPU-hours."]}}